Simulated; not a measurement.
{"formula": "Y6Sb3As2Te", "space_group": "C2/m", "property": "plasma frequency and Fermi velocity", "method": {"name": "r²SCAN+rVV10", "program": "The DFT code and BoltzTraP2 26.3.1", "known_error": "In our tests on 28 metals, its plasma frequencies missed the measured ones by 13% in the median and were mostly too high, most of all in the magnets Fe and FeSn, at 1.7 and 2.6 times the measured."}, "notes": ["BoltzTraP2 interpolated the bands from 4057 irreducible k-points. The sums over the Fermi surface are at 300 K, without spin–orbit coupling. The plasma frequency is Drude's, unscreened. All electrons are taken to have one mean free path λ, which isn't calculated. Correlations that make electrons heavier are left out."], "values": {"plasma_frequency_eV": 3.07, "rms_fermi_velocity_1e5_m_per_s": 7.34, "resistivity_times_mean_free_path_1e-16_ohm_m2": 38.8, "lowest_plasma_frequency_eV": 2.89, "highest_plasma_frequency_eV": 3.23, "resistivity_times_mean_free_path_along_best_axis_1e-16_ohm_m2": 35.2, "resistivity_times_mean_free_path_along_worst_axis_1e-16_ohm_m2": 44.6}, "structure": {"cell": {"a": 18.634, "b": 4.271, "c": 8.574, "beta": 103.21}, "sites": [["Y", "4i", 0.1712, 0, 0.0748], ["Y", "4i", 0.1718, 0, 0.5988], ["Y", "4i", 0.4931, 0, 0.2394], ["Sb", "2a", 0, 0, 0], ["Sb", "4i", 0.3375, 0, 0.6672], ["As", "4i", 0.3323, 0, 0.1659], ["Te", "2c", 0, 0, 0.5]], "relaxed_in": "r²SCAN+rVV10", "starting_structure": "a calculated one from the Alexandria database"}, "ground_state": {"method": "r²SCAN+rVV10", "program": "dft", "energy_above_hull_meV_per_atom": 25, "magnetic_order": "none"}, "notes_on_the_results": {"notes": ["The plasma frequency is 3.23 eV along b, 3.10 at 8° from the normal to the ab plane and 2.89 at 8° from a, with a root mean square of 3.07. On their own k-mesh, these sums have 0.19 states per eV and atom at the Fermi level.", "The resistivity times λ is 35.2 × 10⁻¹⁶ Ω m² along b, 37.7 at 8° from the normal to the ab plane and 44.6 at 8° from a, with a harmonic mean of 38.8."]}, "run_times": {"this_property": ["r²SCAN+rVV10 single point with band energies, 11 runs (12 atoms, 162 k-points): from 16 s (bands at 69 k-points) to 69 s (bands at 1,352 k-points) on 16 vCPUs (AMD EPYC), summing to 7.5 min.", "BoltzTraP2, band interpolation and Boltzmann transport, 4 runs (12 atoms, 5 bands): from 4 s (69 irreducible k-points) to 8 s (1,171 irreducible k-points) on 4 vCPUs (AMD EPYC), summing to 21 s.", "BoltzTraP2, band interpolation and Boltzmann transport (12 atoms, 5 bands, 4,057 irreducible k-points): 47 s on 32 vCPUs (AMD EPYC).", "Together these used 2.4 vCPU-hours."]}}